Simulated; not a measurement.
{"formula": "CuCl", "space_group": "F-43m", "property": "the gap in a hybrid whose exact exchange follows the crystal's screening at every distance", "method": {"name": "a range-separated dielectric-dependent hybrid, starting from the crystal as relaxed in r²SCAN", "program": "dft", "run_in": "DD-RSH-CAM with spin–orbit coupling", "in_general": "DD-RSH-CAM (Chen et al., 2018, Phys. Rev. Materials 2, 073803) has full exact exchange at short range, and at long range a share 1/ε∞, by r²SCAN. Elements beyond Ni bring spin–orbit coupling, except beside some lanthanides. Zero-point motion is omitted. On 37 semiconductors without O or Cu, at measured cells, its mean error was 0.16 eV, and plain HSE06's 0.22. Many oxides' gaps are 0.5 to 1 eV too wide. The DFT code gives the permittivity, the screening and the levels. Our own scripts fit the range, and find the band edges, taking levels between the k-mesh's points from a like hybrid of shorter range.", "caveats": ["In our tests DD-RSH-CAM gives Cu₂O its measured gap, but makes those of CuCl, CuBr and CuI 0.5 to 0.8 eV too wide."]}, "notes": ["The DFT code calculated the crystal as relaxed in r²SCAN, with no atom moved, and made its orbitals self-consistent in the dielectric-dependent hybrid DD-RSH-CAM. Here its share of exact exchange falls from 100% at short range to 22.2% at long range, and the rest is PBE's. The share is half way down when two electrons are 0.36 Å apart.", "The share at long range is the inverse of the electronic permittivity, which by perturbation theory in r²SCAN is 4.50.", "In our tests DD-RSH-CAM gives Cu₂O its measured gap, but makes those of CuCl, CuBr and CuI 0.5 to 0.8 eV too wide."], "structure": {"cell": {"a": 5.357}, "sites": [["Cu", "4a", 0, 0, 0], ["Cl", "4c", 0.25, 0.25, 0.25]], "relaxed_in": "r²SCAN", "starting_structure": "a measured one from the Crystallography Open Database"}, "values": {"band_gap_by_DD-RSH-CAM_in_eV": 4.15, "excess_of_the_least_direct_gap_over_the_band_gap_by_DD-RSH-CAM_in_eV": 0, "electronic_permittivity_by_r²SCAN": 4.5, "inverse_range_of_the_screening_in_Å⁻¹": 1.32}, "notes_on_the_results": {"notes": ["The inverse range, μ = 1.32 Å⁻¹, is fitted to the screening, as calculated at 168 wavevectors in the random-phase approximation on r²SCAN's bands.", "Band gap in DD-RSH-CAM, with spin–orbit coupling: 4.15 eV, direct, at Γ. Without the coupling the band gap is 4.20 eV."]}, "run_times": {"this_calculation": ["r²SCAN DFPT permittivity and Born charges with their ground state (2 atoms, 8×8×8 k-mesh, 8×8×8 k-mesh for the field's response in a reduced basis): 19 s on 4 vCPUs (Intel Xeon).", "RPA@r²SCAN dielectric matrix at one q-point with its ground state (2 atoms, 2×2×2 k-mesh, 345 empty bands, 150 eV screening cutoff): 1 s on 4 vCPUs (Intel Xeon).", "DD-RSH-CAM single point (2 atoms, 7×7×7 k-mesh): 5 s on 16 vCPUs (Intel Xeon).", "r²SCAN+SOC single point with band energies (2 atoms, 7×7×7 k-mesh, with a search for the band edges over many further k-points): 5 s on 4 vCPUs (Intel Xeon).", "DD-RSH-CAM+SOC single point (2 atoms, 7×7×7 k-mesh): 56 s on 16 vCPUs (Intel Xeon).", "Together these used 18 vCPU-minutes."]}}